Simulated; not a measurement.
{"formula": "LiSrSeI", "space_group": "R-3m", "property": "one free layer's structure and bands, and the energy to peel it off the crystal", "method": {"name": "r²SCAN+rVV10, with HSE06 for the gap that is marked so", "program": "dft", "known_error": "In our tests its exfoliation energies lay within the wide scatter of measurements for three crystals and 35% under the one measurement for a fourth, the gaps of 11 monolayers were on average a fifth narrower than tunnelling spectra give on a substrate (which itself narrows them), and the ionisation energies of three dichalcogenides were within 0.15 eV of the usual values on a substrate, so that with the narrow gaps their affinities came out 0.4 to 0.6 eV too large, while wide-gap BN's ionisation energy was 1.5 eV too small. Those tests were all without HSE06."}, "notes": ["The layer's other figures leave out spin–orbit coupling.", "The shortest contact between the crystal's layers is I–I.", "The layer was relaxed with about 14 Å of vacuum between its images, keeping its symmetry, and wasn't tested for distortions or unstable vibrations. Its cell is converged to about 0.3% by its stress, with any steps made between relaxations in fixed cells.", "The space group and the ground state are the bulk crystal's, as are the sizes of the errors in the later notes, though their warnings about the method hold for the layer too.", "The remaining notes are on the crystal's structure and ground state.", "The gap in r²SCAN+rVV10 is typically 20 to 30% too narrow, by our tests.", "With spin–orbit coupling a gap in r²SCAN+rVV10 is usually too narrow, so it needn't be nearer the real one than the gap without."], "caution": "Some of these results are doubtful; see the notes after them.", "values": {"exfoliation_energy_meV_per_Å2": 11.2, "exfoliation_energy_meV_per_atom": 24, "exfoliation_energy_from_a_better_stacking_meV_per_Å2": 11.4, "layer_band_gap_eV": 3.63, "layer_gap_is_direct": false, "layer_least_direct_gap_eV": 4.12, "layer_valence_top_at": "Γ", "layer_conduction_bottom_at": "M", "layer_band_gap_hse06_eV": 4.11, "layer_band_gap_with_spin_orbit_eV": 3.39, "layer_ionisation_energy_eV": 6.93, "layer_electron_affinity_eV": 3.3, "layer_magnetic_order": "none", "layer_thickness_between_outermost_nuclei_Å": 10.93, "layer_strain_when_freed_percent": 0.0, "layer_spacing_in_the_crystal_Å": 14.37, "shortest_contact_between_layers_Å": 4.3}, "structure": {"free_layer": {"layer_group_in_its_standard_setting": "p-3m1", "cell": {"a": 4.442, "b": 4.442, "gamma": 120.0}, "columns": ["element", "x", "y", "height_Å"], "atoms": [["Li", 0.3333, 0.6667, -0.851], ["Li", 0.6667, 0.3333, 0.851], ["Sr", 0.0, 0.0, -3.499], ["Sr", 0.0, 0.0, 3.499], ["Se", 0.6667, 0.3333, -1.704], ["Se", 0.3333, 0.6667, 1.704], ["I", 0.3333, 0.6667, -5.463], ["I", 0.6667, 0.3333, 5.463]], "relaxed_in": "r²SCAN+rVV10"}, "bulk_crystal": {"cell": {"a": 4.442, "c": 43.124}, "sites": [["Li", "6c", 0, 0, 0.1864], ["Sr", "6c", 0, 0, 0.4189], ["Se", "6c", 0, 0, 0.1272], ["I", "6c", 0, 0, 0.2934]], "relaxed_in": "r²SCAN+rVV10", "starting_structure": "a calculated one from the Alexandria database"}}, "ground_state": {"method": "r²SCAN+rVV10", "program": "dft", "energy_above_hull_meV_per_atom": 51, "magnetic_order": "none"}, "notes_on_the_results": {"notes": ["By an estimate from runs of rigid layers, the crystal would gain 0.3 meV/Å² by sliding its layers to another stacking.", "Where the edges lie is less sure than the gap, since other valleys may come close.", "In HSE06, by the DFT code, at the same positions and without spin–orbit coupling, the layer's gap is 4.11 eV, indirect by 0.39 eV. The crystal's gap in HSE06 is 4.03 eV.", "In the DFT code's r²SCAN+rVV10, the layer's gap is 3.39 eV with spin–orbit coupling and 3.63 eV without."]}, "run_times": {"this_property": ["r²SCAN+rVV10 single point, 6 runs (8 atoms): from 12 s to 19 s (both of those: 50 k-points) on 4 vCPUs (Intel Xeon), summing to 87 s.", "r²SCAN+rVV10 relaxation in a fixed cell, 2 runs (8 atoms, 25 k-points, cell with vacuum): 18 s (2 steps) and 21 s (5 steps) on 4 vCPUs (Intel Xeon).", "r²SCAN+rVV10 single point with band energies, 2 runs (8 atoms, 25 k-points, bands at 50 k-points, cell with vacuum): 10 to 16 s each on 16 vCPUs (Intel Xeon).", "r²SCAN+rVV10 single point with band energies, 2 runs (8 atoms, 25 k-points, bands at 32 k-points, cell with vacuum): 21 to 27 s each on 4 vCPUs (Intel Xeon).", "HSE06 single point with band energies, 2 runs (8 atoms, 25 k-points): 11 s (bands at 1 k-point) and 35 s (bands at 2 k-points, cell with vacuum) on 16 vCPUs (Intel Xeon).", "r²SCAN+rVV10+SOC single point with band energies, 2 runs (8 atoms, 25 k-points, cell with vacuum): 16 s (with a search for the band edges over many further k-points) and 22 s (bands at 10 k-points) on 16 vCPUs (Intel Xeon).", "Together these used 41 vCPU-minutes."]}}